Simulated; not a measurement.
{"formula": "Ag3NbO4", "space_group": "Pmn2_1", "property": "relaxed structure and formation energy", "method": {"name": "r²SCAN", "program": "dft", "known_error": "On oxides and halides in our tests, it missed measured formation enthalpies by 0.07 eV per atom and volumes by 1% on average. Its competing phases and elements may have used any of our builds. Put on one zero, their energies agreed within 0.13 meV per atom in nine of ten, but about one magnetic run in fifty ended in another state."}, "notes": ["The hull is built from a list of measured and predicted phases of these elements, in the same method. Most of those were relaxed by a learned potential and then loosely by DFT, which in a few left the potential's cell as it was.", "In our tests the cohesive energies of 22 transition metals missed by 0.4 eV per atom on average, and a compound carries its elements' errors in proportion.", "A label such as Ag1 counts that element's sites, in the structure's order.", "The formation energy is relative to fcc Ag, bcc Nb and O₂ molecules.", "r²SCAN puts Cu's and Ag's filled d levels too high, so such a compound's gap is typically 0.8 to 1.5 eV too narrow, and can close."], "caution": "Some of these results are doubtful; see the notes after them.", "structure": {"cell": {"a": 7.294, "b": 6.641, "c": 5.384}, "sites": [["Ag", "2a", 0, 0.1925, 0], ["Ag", "4b", 0.1957, 0.1795, 0.4944], ["Nb", "2a", 0, 0.7019, 0.4383], ["O", "2a", 0, 0.4389, 0.5427], ["O", "2a", 0, 0.7101, 0.1], ["O", "4b", 0.2131, 0.8355, 0.5501]], "relaxed_in": "r²SCAN", "before_relaxation": {"source": "a calculated one from the Alexandria database", "space_group": "Pmn2_1", "cell": {"a": 7.356, "b": 6.744, "c": 5.686}, "sites": [["Ag", "2a", 0, 0.1792, 0], ["Ag", "4b", 0.1945, 0.1871, 0.4832], ["Nb", "2a", 0, 0.7149, 0.4249], ["O", "2a", 0, 0.4477, 0.5077], ["O", "2a", 0, 0.7354, 0.0996], ["O", "4b", 0.2133, 0.8432, 0.5444]]}}, "values": {"formation_energy_eV_per_atom": -1.275, "energy_above_hull_meV_per_atom": 90, "cohesive_energy_eV_per_atom": 4.58, "band_gap_eV": 1.47, "gap_is_direct": true, "least_direct_gap_eV": 1.47, "density_g_per_cm3": 6.12, "volume_Å3_per_atom": 16.3, "magnetic_order": "none", "dimensions_of_bonding": 3, "is_polar": true, "nearest_neighbours_Å": {"Nb–O": 1.82, "Ag–O": 2.12}, "neighbours": {"Ag1": "3 O (2 at 2.12 and 1 at 2.96 Å, the nearest two 162° apart) and 4 Ag (2 at 3.02 and 2 at 3.07 Å) [1 more O at 3.25 Å]", "Ag2": "4 O at 2.25 to 2.49 Å and 3 Ag (1 at 2.85, 1 at 3.02 and 1 at 3.07 Å) [AgO₄, with angles of 90 to 141°]", "Nb": "4 O (1 at 1.82, 1 at 1.83 and 2 at 1.89 Å) [NbO₄ tetrahedron]", "O1": "1 Nb at 1.83 Å and 3 Ag (2 at 2.25 and 1 at 2.96 Å)", "O2": "1 Nb at 1.82 Å and 2 Ag at 2.41 Å", "O3": "1 Nb at 1.89 Å and 3 Ag (1 at 2.12, 1 at 2.31 and 1 at 2.49 Å)"}, "shortest_distances_of_other_pairs_Å": {"Ag–Nb": 3.36}, "lowest_mixture_of_other_formulas": [{"formula": "AgNbO3", "space_group": "C2/m", "share_of_atoms": 0.625, "formation_energy_eV_per_atom": -2.095, "structure_is_by_analogy": true}, {"formula": "Ag2O", "space_group": "Pn-3m", "share_of_atoms": 0.375, "formation_energy_eV_per_atom": -0.148, "structure_is_from": "the Materials Project"}], "energy_above_that_mixture_meV_per_atom": 90}, "notes_on_the_results": {"notes": ["DFT reaches this structure both by itself and after a learned potential has taken the relaxation's first steps. No distortion of lower symmetry was looked for, except any that an order of spins or orbitals brings, so the crystal may be unstable against one.", "Through its 3 O, Ag1 shares corners with 6 Ag (Ag–O–Ag 71 to 97°) and 3 Nb. Through its 4 O, Ag2 shares corners with 7 Ag (Ag–O–Ag 71 to 135°) and 4 Nb. Through its 4 O, Nb shares corners with 11 Ag.", "Another structure of this formula, one built by analogy with a form of Ag₃VO₄, in space group C2/c, lies 35 meV per atom below the crystal. That structure has a formation energy of −1.310 eV per atom and 15.4 Å³ per atom, and is listed with 16 atoms in its primitive cell. On its own mesh of k-points, that structure's gap is 1.3 eV in r²SCAN.", "The AgNbO₃ in the mixture lies 15 meV per atom below a measured form, which is in space group Pbcm (COD 1100916).", "No moments survive from a start with parallel spins.", "The band gap is direct, at Γ."]}, "run_times": {"relaxation_and_ground_state": ["The learned potential PET-MAD, first guess at the structure, which DFT may not use (16 atoms): 21 s on 4 vCPUs (AMD EPYC).", "r²SCAN single point, 3 runs (16 atoms): from 26 s (160 k-points) to 32 s (36 k-points, spin-polarised) on 4 vCPUs, summing to 85 s.", "r²SCAN relaxation, 2 runs (16 atoms): 17 s (24 k-points, 7 steps) and 41 s (48 k-points, 12 steps) on 4 vCPUs (AMD EPYC).", "r²SCAN single point with band energies (16 atoms, 48 k-points, bands at 68 k-points): 19 s on 16 vCPUs (Intel Xeon).", "r²SCAN single point with band energies (16 atoms, 48 k-points, bands at 11 k-points): 17 s on 4 vCPUs (AMD EPYC).", "Together these used 17 vCPU-minutes."]}}